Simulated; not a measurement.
{"formula": "C18H21O6P", "space_group": "P1", "property": "band gap under pressure", "method": {"name": "r²SCAN+rVV10, from cells of slightly less and more volume with the shape and atoms relaxed, at 0 K", "program": "dft", "known_error": "In our tests of r²SCAN on nine mostly stiff crystals without moments, the gap's dE/d ln V was on average 1.0 eV from the measured one and its dE/dP 7 meV per GPa, though a soft crystal's error per GPa can be many times that."}, "notes": ["Its molecules, chains or layers are only weakly bound to one another, so the modulus, and any slope per GPa, is rough.", "The remaining notes are on the crystal's structure and ground state.", "In a crystal of molecules, the gap in r²SCAN+rVV10 was typically 35 to 45% narrower than by G₀W₀ in our tests."], "caution": "Some of these results are doubtful; see the notes after them.", "structure": {"cell": {"a": 7.116, "b": 7.706, "c": 8.388, "alpha": 70.85, "beta": 87.49, "gamma": 77.8}, "sites": [["C", "1a", 0, 0, 0], ["C", "1a", -0.068, 0.9475, 0.1784], ["C", "1a", 0.0163, 0.3063, 0.3745], ["C", "1a", 0.0665, 0.5332, 0.7162], ["C", "1a", 0.0831, 0.3561, 0.2097], ["C", "1a", 0.1628, 0.6588, 0.7741], ["C", "1a", 0.1232, 0.1528, 0.4991], ["C", "1a", 0.2525, 0.2526, 0.17], ["C", "1a", 0.2921, 0.0493, 0.4584], ["C", "1a", 0.3569, 0.098, 0.2941], ["C", "1a", 0.492, 0.4547, 0.4427], ["C", "1a", 0.5511, 0.8584, 0.9646], ["C", "1a", 0.6039, 0.7425, 0.8713], ["C", "1a", 0.5939, 0.359, 0.6113], ["C", "1a", 0.6165, 0.572, 0.1454], ["C", "1a", 0.644, 0.5561, 0.9889], ["C", "1a", 0.6492, 0.4327, 0.3167], ["C", "1a", 0.8349, 0.4219, 0.4169], ["H", "1a", -0.0118, 0.1518, 0.95], ["H", "1a", 0.0027, 0.4771, 0.1135], ["H", "1a", 0.0819, 0.8032, 0.7269], ["H", "1a", 0.1499, 0.9314, 0.9949], ["H", "1a", 0.0746, 0.1152, 0.6276], ["H", "1a", 0.0212, 0.9815, 0.2619], ["H", "1a", 0.1711, 0.6153, 0.9116], ["H", "1a", 0.1467, 0.388, 0.758], ["H", "1a", 0.309, 0.6523, 0.7288], ["H", "1a", 0.3036, 0.2931, 0.0418], ["H", "1a", 0.3747, 0.93, 0.5547], ["H", "1a", 0.3705, 0.393, 0.4333], ["H", "1a", 0.437, 0.6022, 0.4305], ["H", "1a", 0.509, 1.0089, 0.933], ["H", "1a", 0.4874, 0.0133, 0.2659], ["H", "1a", 0.6165, 0.7826, 0.7359], ["H", "1a", 0.6654, 0.2939, 0.3028], ["H", "1a", 0.6859, 0.4265, 0.9605], ["H", "1a", 0.9109, -0.0392, 0.9203], ["H", "1a", 0.7822, 1.0161, 0.1852], ["H", "1a", 0.9189, 0.5387, 0.7581], ["P", "1a", 0.8752, 0.6499, 0.4224], ["O", "1a", 0.0662, 0.5952, 0.5324], ["O", "1a", 0.529, 0.3067, 0.7496], ["O", "1a", 0.5567, 0.7567, 0.1322], ["O", "1a", 0.7079, 0.7559, 0.4846], ["O", "1a", 0.7883, 0.333, 0.5918], ["O", "1a", 0.9435, 0.7449, 0.2397]], "relaxed_in": "r²SCAN+rVV10", "starting_structure": "a measured one from the Crystallography Open Database"}, "values": {"gap_slope_with_pressure_meV_per_GPa": -64.4, "gap_slope_with_log_volume_eV": 0.74, "least_direct_gap_slope_with_log_volume_eV": 0.81, "hydrostatic_bulk_modulus_GPa": 11.5}, "ground_state": {"method": "r²SCAN+rVV10", "program": "dft", "energy_above_hull_meV_per_atom": 200, "band_gap_eV": 4.12, "magnetic_order": "none"}, "notes_on_the_results": {"notes": ["With 2% less and more volume (steps of 0.02 in ln V), and the shape and atoms relaxed, the pressure changes by +0.25 and −0.21 GPa, which is a bulk modulus of 11.5 GPa. Each 1% of volume changes a by 0.29%, b by 0.45% and c by 0.38%, and the angles too.", "The r²SCAN+rVV10 gap changes by −15 meV when squeezed and by +15 meV when stretched, so dE/d ln V is 0.74 eV and dE/dP is −64.4 meV per GPa.", "The least direct gap changes by −16 meV when squeezed and by +16 meV when stretched, so its dE/d ln V is 0.81 eV and its dE/dP is −69.9 meV per GPa.", "A slope of under 1 eV in the volume is within the method's error, so even its sign is unsure.", "The remaining notes are on the crystal's structure and ground state.", "The crystal's relaxation moved far from the starting structure."]}, "run_times": {"this_property": ["r²SCAN+rVV10 relaxation in a fixed cell, 9 runs (46 atoms, 96 k-points): from 43 s (1 step) to 3.5 min (10 steps) on 16 vCPUs (Intel Xeon), summing to 20 min.", "r²SCAN+rVV10 single point with band energies, 3 runs (46 atoms, 24 k-points): from 22 s (bands at 53 k-points) to 28 s (bands at 80 k-points) on 16 vCPUs (Intel Xeon), summing to 76 s.", "Together these used 5.6 vCPU-hours."]}}